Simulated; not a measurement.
{"formula": "Al4CO4", "space_group": "Cmc2_1", "property": "vacancy", "of": {"defect": "Al vacancy", "site": ["Al", "8b", 0.2288, 0.3359, 0.7904], "charge": 0}, "method": {"name": "r²SCAN supercell, relaxed in a fixed cell", "program": "dft", "known_error": "In 25 pure metals the vacancy's energy was 0.3 eV from the measured one on average and up to 1.1 eV off, and five vacancies other than O's in compounds with a gap were 0.2 to 1.1 eV too low; no alloy or metallic compound was checked, and of magnetic compounds only two oxides, whose O vacancies were 0.3 and 0.9 eV too high."}, "notes": ["It is in a supercell of 72 atoms that repeats every 10.3 Å.", "In the compound the chemical potential of Al is at most its element's, and wherever it is lower, the vacancy costs less by as much.", "Only the neutral defect was calculated, though in a crystal with a gap a charged one may cost less.", "An element's sites are numbered in the order in which the structure lists them.", "The remaining notes are on the crystal's structure and ground state.", "The gap in r²SCAN is typically 20 to 30% too narrow, by our tests."], "caution": "Some of these results are doubtful; see the notes after them.", "structure": {"cell": {"a": 5.738, "b": 8.539, "c": 9.095}, "sites": [["Al", "4a", 0, 0.0619, 0], ["Al", "4a", 0, 0.3986, 0.0804], ["Al", "8b", 0.2288, 0.3359, 0.7904], ["C", "4a", 0, 0.1952, 0.1747], ["O", "4a", 0, 0.1952, 0.8448], ["O", "4a", 0, 0.4418, 0.7008], ["O", "8b", 0.2449, 0.0652, 0.4661]], "relaxed_in": "r²SCAN", "starting_structure": "a measured one from the Crystallography Open Database"}, "values": {"formation_energy_with_its_atom_put_in_its_element_eV": 9.77, "the_same_with_no_atom_moved_eV": 11.26, "element_as": "fcc Al (space group Fm-3m)", "change_of_net_moment_muB": 1.0}, "ground_state": {"method": "r²SCAN", "program": "dft", "energy_above_hull_meV_per_atom": 0, "magnetic_order": "none"}, "notes_on_the_results": {"notes": ["Of the sites that DFT relaxed, the cheapest is Al3.", "Relaxing moves the nearest atoms: 3 O by 0.06 to 0.50 Å outwards; 1 C by 0.25 Å outwards. The distances that shorten by 0.4 Å or more, to under 3.6 Å, are 1 Al–O from 3.48 to 2.92 Å, 1 Al–O from 3.83 to 3.40 Å and 1 O–O from 3.82 to 3.26 Å.", "The crystal's gap in r²SCAN is 4.34 eV, and the vacancy leaves 2.0 electrons in it, about 0.4 eV above the valence band, and 3.0 empty states in it, about 1.2 eV above the valence band. Further filled levels lie up to about 0.3 eV above the valence band.", "Many real oxides, nitrides and halides trap a hole on one or two anions beside a cation's vacancy, and a functional without exact exchange tends to spread it. So such a vacancy's empty levels may lie much deeper in the gap, and nothing here shows that it is a shallow acceptor.", "A learned potential (PET-OMat) gave DFT its first guesses, and found no other low minimum by pushing the atoms around this vacancy. From the undistorted crystal, DFT reached the same energy. Five further starting structures for DFT, on two of the sites, had a new bond between two of the vacancy's anions. Those gave no clearly lower form. Also relaxed: Al1, 0.91 eV higher (its largest move is C's 1.07 Å, its shortest new contact is C–O at 1.66 Å and its highest filled level lies about 0.3 eV above the valence band). A further site was relaxed only with that potential, which puts Al2 higher, though it can misrank them."]}, "run_times": {"this_property": ["The learned potential PET-OMat, relaxations of a supercell with a vacancy (71 atoms, 3 defect positions): 94 s on 16 vCPUs (AMD EPYC).", "r²SCAN relaxation in a fixed cell, 19 runs (9 k-points): from 14 s (72 atoms, 5 steps) to 2.1 min (71 atoms, spin-polarised, 14 steps) on 16 vCPUs (AMD EPYC), summing to 20 min.", "r²SCAN single point, 21 runs (71 atoms, spin-polarised): from 24 s (9 k-points) to 83 s (3×3×3 k-mesh) on 16 vCPUs (AMD EPYC), summing to 13 min.", "r²SCAN single point, 2 runs (18 atoms): 9 s (36 k-points) and 13 s (108 k-points) on 4 vCPUs (AMD EPYC).", "Together these used 9.4 vCPU-hours.", "Its runs, timed or not, include those on the perfect crystal, but not any shared ones behind its element's energy."]}}